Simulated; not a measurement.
{"step": "Rh(acac)(cod)* → Rh(cyclo[CH2CH2CHCHCH2CHCHCH])(acac)* + H*", "covered_by": "CH3*, 10 in the cell, or 5.6 a nm²", "abbreviations": {"acac": "acetylacetonate, C5H7O2", "cod": "1,5-cyclooctadiene, C8H12"}, "face": "Rh(211)", "about": "Part of a network of reactions for the thermal atomic layer deposition of Rh on itself. The slab was cut from the crystal at rev-vdW-DF2's lattice (a = 3.811 Å), and is 8.4 Å thick, with its lowest 50% of atoms held. It has (111) terraces three atoms wide, between (100) steps. In rev-vdW-DF2's tests of this slab with Cl, CO and an adatom, a finer k-mesh than the energies' moved an energy of adsorption by up to 0.02 eV (1.3%), a wider cell (where the site was the same) by 0.006 eV (0.4%), and more held layers by 0.03 eV (1.7%), where the percentages are of those energies' mean size. The clean slab has no moment in rev-vdW-DF2, but r²SCAN+rVV10 has a magnetic state that is 2 meV an atom lower, which isn't used.", "method": "Plane-wave PAW DFT in our DFT code. rev-vdW-DF2 made the structures and vibrations, from starts that learned potentials proposed, and r²SCAN+rVV10, optB88-vdW and RPBE are single points on those structures. optB88-vdW is close kin to rev-vdW-DF2, so their agreement shows little. RPBE has no dispersion, so it binds large fragments too weakly, to the slab and to each other. A star marks what is adsorbed. Energies are electronic, with no zero-point energy unless they say so. PET-MAD ran with D3 dispersion. The slab is Rh120, with its lowest 60 atoms held, in a cell of 1.78 nm² by 27.5 Å, with a dipole correction. Its k-mesh is 2×2 shifted for structures and 2×2 shifted for energies, which are extrapolated from a Gaussian smearing of 0.2 eV. Each energy had a search for lower electronic states. rev-vdW-DF2's also tested for a magnet, and the other methods have spin only where it found one. In a bond or a structure the slab's atoms are marked (s) and the layer's (l), and z is from the slab's highest atom under the layer alone. Atoms count as bonded within 1.22 times the sum of their covalent radii plus 0.1 Å, and hollows of different stacking aren't told apart. Wavenumbers are with the slab held still, so by the reduced mass the stretch of a bond to one of its atoms is too low, by up to about half where that atom is much the lighter. The layer is held still too, so the stretch of a heavy atom's bond to one of its light atoms can be several times too low. The layer's copies are spectators, and whatever the equation names is added to them. Every structure has that same count, which stay whole on the slab but are arranged anew, and its energy is taken against the layer alone, as its own search arranged it, which needn't be the lowest way. What is added can squeeze the spectators into the rest of a small cell, which can cost more than on a wide face at this coverage. Only a metal atom that is added, bare or in a complex, may bond to spectators, and not if one of its ligands is their like. Any other bond to one counts as another species, and so as another step. Whether such a layer would form, or last at a process's temperature, isn't tested here. Each reactant and product is at its lowest found, in a cell of its own with the whole layer. But Rh(acac)(cod)* was sought by landing the free molecule, so a lower form may lie behind a barrier. A path may pass through such a form, and the values still count from the given one.", "the_layer_alone_in_rev-vdW-DF2": {"copies_by_their_bonds": {"C to 1 Rh": 6, "C to 2 Rh; H to 1 Rh": 4}}, "search": "The learned potential PET-MAD began 18 scans and 40 guesses with the bonds half made, tried tops in 64 further arrangements of the spectators, and refined the lowest. A further search put DFT's top on the clean face among the spectators. DFT tried only the lowest few paths, and a lower one may exist. Moves between sites, of the spectators too, are taken to be faster than the step.", "known_errors": ["Against 15 barriers of small molecules on Ru, Rh, Ir and NiAl, derived from measurements (three are those of functionals that match molecular beams, one of them RPBE), the mean absolute error was 0.41 eV (46% of the mean size) in rev-vdW-DF2, 0.50 (55%) in r²SCAN+rVV10, 0.35 (39%) in optB88-vdW and 0.16 (18%) in RPBE. On average rev-vdW-DF2 put the 7 from the gas 0.56 eV (77%) too low, the 5 splittings on the surface 0.29 eV (31%) too low and the 3 recombinations 0.28 eV (22%) too high. In rev-vdW-DF2, 29 differences between them of over 0.2 eV (0.87 on average) were 58% off, and 86% had the right sign. So rev-vdW-DF2 missed our pass mark (0.2 eV and 25%, with differences under 50% off and 85% right in sign). RPBE met it. Trends between faces are barely tested. No measured case had a halogen, a precursor or a large ligand, or was on Mo or a silicide.", "In all 26 whole reactions that were checked against tabulated enthalpies (of metal halides, carbonyls and RuO₄), all four methods put the way from the gaseous precursor to the film too far uphill, by a mean 1.6 to 1.9 eV a molecule (47% to 57% of the mean size). Their spread doesn't show this error, and how it's shared among the steps is unknown.", "That check is of clean faces. Among spectators only two values were checked, water's binding among O on Ru and CO's barrier to burning among O on Rh (with 0.44 of a layer, against the measured 0.5), and the mean absolute error was 0.18 eV (20% of the mean size) in rev-vdW-DF2, 0.33 (37%) in r²SCAN+rVV10, 0.18 (21%) in optB88-vdW and 0.27 (30%) in RPBE. These are too few for a pass.", "A lower arrangement may exist. A fragment that is no step's reactant has seldom had such a start.", "Of 161 random states and tops on covered faces, a search twice as long from another seed found one lower by over 0.1 eV for 29 (18%), by 1.12 eV at most, and only a higher one for 25. It found one for 1 of the 2 that had none.", "In 14 random cases with no spin in the narrower cells, VASP's r²SCAN+rVV10 gave the saddles' heights over their two ends within 0.008 eV of this program's on average (1.0% of their mean size), and 0.04 eV at worst."], "outcome": "The top is a saddle that was converged on DFT's forces, with a negative curvature along its mode. DFT relaxations from its two sides gave the structures before and after it. Those could stop at 0.05 eV/Å, so either may be a shelf and no true minimum.", "top_above_the_reactants_eV": {"covered": {"rev-vdW-DF2": 1.11, "r²SCAN+rVV10": 1.07, "optB88-vdW": 1.26, "RPBE": 1.58, "range": "0.51 eV, 41% of their mean size (0.19 eV without RPBE)"}, "clean": {"rev-vdW-DF2": 0.4, "r²SCAN+rVV10": 0.38, "optB88-vdW": 0.51, "RPBE": 0.5}}, "top_above_the_free_molecule_eV": {"covered": {"rev-vdW-DF2": 0.13, "r²SCAN+rVV10": -0.55, "optB88-vdW": 0.15, "RPBE": 5.28, "range": "5.83 eV, 382% of their mean size (0.70 eV without RPBE)", "signs": "differ"}, "clean": {"rev-vdW-DF2": -3.11, "r²SCAN+rVV10": -3.87, "optB88-vdW": -2.95, "RPBE": 0.34}}, "rise_of_the_top_from_the_clean_face_eV": {"rev-vdW-DF2": 3.24, "r²SCAN+rVV10": 3.32, "optB88-vdW": 3.09, "RPBE": 4.93, "range": "1.84 eV, 50% of their mean size (0.23 eV without RPBE)", "signs": "agree"}, "entrance": "PET-MAD pressed the molecule through the layer onto the slab and lifted it off in several ways, and DFT relaxed only the highest point of the lowest one or two, with the height of its centre held and springs that keep its bonds from stretching far, which can raise it. A point whose layer then moved by over 0.8 Å is passed over, so the easiest way in may be lower. It lay 4.9 Å from the slab, and at -0.37 eV against the free molecule in rev-vdW-DF2. So no clear barrier over the gas was seen, but the potential may hide one further in. The layer moved by up to 0.6 Å in that relaxation, so a point further in may lie higher.", "rates": {"about": "By transition-state theory, at kT/h over the highest in free energy of the top and the two sides, with no tunnelling, diffusion or count of equivalent paths. Where two fragments meet, a constant is per site, and is to be multiplied by both coverages. The adsorbate's atoms vibrate harmonically on a rigid slab, with imaginary modes and those under 50 cm⁻¹ raised to that, which understates the entropy of what is loosely bound. They leave out the layer's own vibrations and the entropy of its arrangements. The products apart have no energy here, so no rise to them is counted.", "°C": [200, 300, 400], "forward": {"rev-vdW-DF2_zero_point_change_to_the_top_eV": -0.14, "rev-vdW-DF2_prefactor_over_the_top_at_300_°C_per_s": "1.2e+12", "log10_rate_constant_per_s": {"rev-vdW-DF2": [1.8, 3.6, 4.9], "r²SCAN+rVV10": [2.1, 3.9, 5.1], "optB88-vdW": [0.2, 2.3, 3.8], "RPBE": [-3.2, -0.5, 1.4], "range": [5.3, 4.4, 3.7], "range_without_RPBE": [1.9, 1.6, 1.3]}}, "from_the_gas": {"about": "Of an ideal gas that is trapped at every collision, and then either leaves or takes this step, on 15 sites a nm². It assumes a free way to where the path begins, which may be a ready hole in the layer, so the real chance may be orders of magnitude lower.", "collisions_per_site_and_s_at_10_Pa": [4600.0, 4200.0, 3800.0], "log10_chance_per_collision_if_the_way_in_is_free": {"rev-vdW-DF2": [-7.5, -7.5, -7.5], "r²SCAN+rVV10": [-0.5, -1.5, -2.4], "optB88-vdW": [-7.7, -7.6, -7.6], "RPBE": [-62.3, -52.8, -46.0], "range": [61.8, 51.3, 43.6], "range_without_RPBE": [7.2, 6.1, 5.2]}}}, "in_rev-vdW-DF2": {"apart": {"Rh(acac)(cod)*": "Rh to 5 Rh; C to 1 Rh (×2); O to 1 Rh (×2); C to 2 Rh; H to 1 Rh"}, "along_the_path": {"before": {"eV_against_the_top_on_the_structures_mesh": -0.65, "parting_C23–H25_Å": 1.1, "bonded": "Rh to 5 Rh; C to 1 Rh (×2); O to 1 Rh; C to 2 Rh; H to 1 Rh"}, "top": {"eV_against_the_top_on_the_structures_mesh": 0.0, "parting_C23–H25_Å": 1.55, "bonded": "Rh to 5 Rh; C to 1 Rh (×4); O to 1 Rh; H to 1 Rh (×2); C to 2 Rh"}, "after": {"eV_against_the_top_on_the_structures_mesh": -0.53, "parting_C23–H25_Å": 2.49, "bonded": "Rh to 5 Rh; C to 1 Rh (×5); O to 1 Rh; H to 3 Rh; H to 1 Rh"}}, "at_the_top": {"bonds_to_the_slab_Å": {"Rh1–Rh(s)": [2.75, 2.79, 2.99, 3.03, 3.08], "C6–Rh(s)": [2.19], "O7–Rh(s)": [2.08], "C8–Rh(s)": [2.21], "C10–Rh(s)": [2.48], "C23–Rh(s)": [2.23], "H25–Rh(s)": [1.64], "C26–Rh(s)": [2.11, 2.51], "H27–Rh(s)": [1.96]}, "own_bonds_Å": {"C2–C6": 1.52, "Rh1–O7": 2.17, "C6–O7": 1.37, "C6–C8": 1.47, "C8–C10": 1.45, "C10–C11": 1.51, "Rh1–O15": 2.15, "C10–O15": 1.28, "Rh1–C16": 2.15, "Rh1–C18": 2.16, "C16–C18": 1.42, "C18–C20": 1.51, "C20–C23": 1.51, "C23–C26": 1.45, "Rh1–C28": 2.09, "C26–C28": 1.48, "C28–C30": 1.53, "C16–C33": 1.51, "C30–C33": 1.53}, "bader_charge_e": -0.36, "bader_charges_e": {"Rh1": 0.55, "C2": 0.02, "C6": 0.49, "O7": -0.99, "C8": -0.12, "C10": 0.73, "C11": -0.0, "O15": -1.1, "C16": -0.07, "C18": -0.08, "C20": 0.06, "C23": -0.06, "C26": -0.13, "C28": -0.07, "C30": 0.05, "C33": 0.05}, "work_function_eV": {"the_layer_alone": 4.57, "with_it": 4.1}, "wavenumbers_cm-1": "866i 69 78 95 101 115 122 138 138 176 184 196 210 219 238 244 250 254 270 283 313 352 357 362 371 394 416 429 463 486 512 517 541 551 597 641 644 732 761 806 812 828 849 853 863 903 913 948 954 956 981 987 991 995 1002 1019 1029 1075 1091 1110 1121 1153 1171 1182 1196 1220 1222 1254 1273 1292 1302 1317 1331 1337 1340 1360 1378 1395 1402 1410 1418 1421 1424 1430 1432 1453 1853 2535 2749 2886 2895 2905 2911 2921 2964 2974 2990 2996 3000 3002 3014 3038 3047 3048 3098", "to_the_nearest_spectators_Å": ["H24–H(l) 1.85", "H9–H(l) 1.92", "H31–H(l) 1.96"], "structure_Å": "Rh1 0.00 0.00 1.27; C2 3.48 1.43 3.06; H3 2.76 1.22 3.87; H4 4.00 2.36 3.31; H5 4.20 0.61 3.02; C6 2.72 1.55 1.75; O7 2.14 0.37 1.37; C8 1.95 2.79 1.56; H9 2.45 3.64 2.01; C10 0.52 3.01 1.54; C11 0.04 4.36 1.99; H12 -0.23 4.31 3.06; H13 -0.86 4.64 1.42; H14 0.81 5.14 1.86; O15 -0.39 2.11 1.46; C16 -0.10 0.16 3.41; H17 0.23 1.19 3.63; C18 -1.41 -0.01 2.91; H19 -2.00 0.90 2.77; C20 -2.21 -1.25 3.20; H21 -3.28 -1.00 3.21; H22 -1.98 -1.62 4.22; C23 -2.00 -2.42 2.25; H24 -2.61 -3.29 2.52; H25 -3.02 -2.20 1.10; C26 -0.71 -2.77 1.69; H27 -0.51 -3.89 1.68; C28 0.52 -1.96 1.80; H29 1.24 -2.33 1.03; C30 1.26 -1.92 3.14; H31 2.28 -1.57 2.93; H32 1.34 -2.94 3.56; C33 0.62 -0.95 4.14; H34 1.38 -0.53 4.81; H35 -0.10 -1.49 4.79; Rh(s) -0.14 1.25 -1.45; Rh(s) 0.38 -1.40 -1.45; Rh(s) 2.28 0.34 -0.70; Rh(s) -2.31 0.81 0.00; Rh(s) -1.76 -1.83 0.12; Rh(s) 4.08 2.07 0.10; Rh(s) 1.72 3.05 -0.63; Rh(s) -1.18 -4.51 -0.05; H(l) -4.16 -4.11 1.93; H(l) 3.54 5.10 2.64; H(l) 4.14 -1.67 2.31"}}, "notes": ["The two faces' tops are bound in unlike ways, so their difference includes a change of path.", "In RPBE the reactant lies above the free molecule at this structure, so barriers and rates from that state mean little there."], "run_times": ["a search for a fragment's layers with the learned potential PET-MAD (240 atoms): 11,881 s on 16 vCPUs (Intel Xeon).", "anneals by molecular dynamics, and relaxations with a learned potential, and not DFT (160 atoms): 40 s on one shared H100.", "relaxations with a learned potential, and not DFT (160 atoms): 2 s on one shared H100.", "rev-vdW-DF2 relaxation of a slab in our DFT code, 4 runs (160 atoms): 486 to 2,025 s each on 16 vCPUs (AMD EPYC, Intel Xeon).", "rev-vdW-DF2 single point on a slab in our DFT code, with a search for lower electronic states, 4 runs (160 to 195 atoms): 374 to 1,267 s each on 16 vCPUs (AMD EPYC, Intel Xeon).", "a search for a fragment's poses with the learned potential PET-MAD (155 atoms): 2,779 s on 16 vCPUs (AMD EPYC).", "a search for a step's saddles with the learned potential PET-MAD, 3 runs (155 to 195 atoms): 1,324 to 2,789 s each on 16 vCPUs (AMD EPYC, Intel Xeon).", "a search for a fragment's poses among spectators with the learned potential PET-MAD (195 atoms): 2,829 s on 16 vCPUs (AMD EPYC).", "rev-vdW-DF2 search for a saddle and its ends in our DFT code, with the learned potential PET-MAD choosing the steps (195 atoms): 2,935 s on 16 vCPUs (AMD EPYC).", "r²SCAN+rVV10 single point on a slab in our DFT code, with a search for lower electronic states, 2 runs (160 to 195 atoms): 283 to 515 s each on 16 vCPUs (AMD EPYC, Intel Xeon).", "optB88-vdW single point on a slab in our DFT code, with a search for lower electronic states, 2 runs (160 to 195 atoms): 97 to 123 s each on 16 vCPUs (AMD EPYC).", "RPBE single point on a slab in our DFT code, with a search for lower electronic states, 2 runs (160 to 195 atoms): 133 s each on 16 vCPUs (AMD EPYC, Intel Xeon).", "rev-vdW-DF2 force constants of an adsorbate by finite differences in our DFT code, 6 runs (195 atoms): 1,960 to 3,982 s each on 16 vCPUs (AMD EPYC, Intel Xeon)."]}